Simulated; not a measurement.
{"what": "The passage of one Ir atom through graphene with a divacancy whose 4 rim atoms are replaced by N and O in turn.", "series": ["Metals through graphene with a divacancy whose 4 rim atoms are replaced by N and O in turn (the metal changes)", "Ir through openings in graphene (the opening changes)"], "method": "Plane-wave PAW DFT in our DFT code, with a smooth cutoff about 570 eV, Gaussian smearing of 0.05 eV, a dipole correction and a search for lower electronic states at each minimum and top. Structures, and every value that names no other method, are from r²SCAN+rVV10 on a shifted 2×2 k-mesh, at its own lattice constant. The values of HSE06+rVV10, rev-vdW-DF2, RPBE are single points at those structures, and not their own minima or saddles. HSE06's rVV10 has our DFT code's own fitted damping. RPBE has no dispersion. Each value under energies includes the change that r²SCAN+rVV10 gave on a shifted 4×4 k-mesh. The periodic cell is neutral, with one guest, and the sheet free-standing, with no substrate, metal film or field. Energies are static, with no zero-point or thermal terms, and with collinear spin and no spin–orbit coupling.", "search": "The learned potential PET-MAD-S 1.6 proposed the structures: it dropped the atom on up to ten spots of each face (or of one, where they're alike) and put it at 16 random places in the sheet, all within 2.5 Å of the defect's middle. The minima and tops given here were then relaxed in r²SCAN+rVV10, with every atom free and the cell fixed, the tops by a climbing elastic band. The atom was also dropped into the widest channel in r²SCAN+rVV10 itself. The path is the lowest over all those hops, which may be joined through copies by symmetry. Hops that looked far lower than the highest weren't climbed. No path was tried on which the atom stays behind in place of one of the sheet's, so a lower route may exist.", "lab_check": "The barriers are unchecked, as we found no measured one for a metal's passage through a known opening. Against related measurements, mostly on supported sheets or bulk crystals, r²SCAN+rVV10 missed two of our marks. Taking a top under the free atom's energy plus 0.3 eV as passable, it gave 4 of 5 reported outcomes (3 of them inferred with DFT's help), but not the only one that was blocked, Au at bilayer silica. For K on graphene it gave a binding 46% (0.46 eV) stronger, and a height just over 7% lower, than those on graphite, against marks of 25% and 7%. It met our marks on 6 bond lengths in graphene's holes (1.2% off on average; 4 are EXAFS fits of N-doped carbon powders) and on adatoms' sites and magnetism (5 of 6 right, but not Co's site).", "known_errors": "The search can miss a lower path or minimum. A second one, with other random starts and twice the effort, moved 5 of 58 random cases' barriers by over 0.1 eV: one down by 0.4 eV (53%), and four up by 8 to 14%. Another learned potential led DFT to a barrier over 0.1 eV lower in 2 of 27 (by 4 to 5%), and to such a deeper minimum in 1 of 28 (by 7% of its binding). Cells about twice as large moved 10 barriers by 0.05 eV on average (1.5% of their mean, but 45% of the smallest), and their binding energies by up to 7%, though the cases that depend most on the k-mesh weren't among them. In 4 cases VASP, on the same structures, differed by up to 0.02 eV in the barrier (at most 8%) and up to 0.13 eV in the binding energy (29% of that one).", "definitions": "A minimum counts if the guest has pulled none of the sheet's atoms from its place and lies within 3.3 Å of the defect's axis, or else only where no other was found. A landing is the lowest such one that an atom dropped from that side relaxed into, which can lie within the sheet, or at which the proposed paths stopped at over 0.5 Å from the middle on that side, if the way from there has the same top. A barrier is the path's top over that landing, so it leaves out the energy to get away again afterwards. The binding energy is the free atom's and the empty sheet's, less that of the deepest minimum that counts, which needn't lie on the path. A height is over the sheet's middle plane, as that lies about the atom. The solid metal is fcc Ir.", "empty_sheet": {"cell": "C66O2N2", "unstrained_lattice_constant_A": 2.455, "faces_are_alike": true, "widest_straight_channel_radius_to_the_nuclei_A": 1.89, "buckling_A": 0.01, "cell_moment_muB": {"r²SCAN+rVV10": 0.0, "HSE06+rVV10": 0.0, "rev-vdW-DF2": 0.0, "RPBE": 0.0}, "work_function_of_the_upper_face_eV": 4.34, "about": "This is the lowest form that was found from starts near the plain cut. One whose atoms have hopped to other sites could be lower.", "largest_move_as_the_opening_relaxed_A": 0.11}, "free_atom_moment_muB": {"r²SCAN+rVV10": 3.0, "HSE06+rVV10": 3.0, "rev-vdW-DF2": 3.0, "RPBE": 3.0}, "outcome": "From above the atom relaxes as far as it does from below, so no barrier was found on the way in. What holds it back is the depth of its minimum. In r²SCAN+rVV10 the opening holds the atom 3.5 eV more tightly than the perfect sheet does, so getting away costs more than passing.", "energies": {"barrier_from_above_eV": {"r²SCAN+rVV10": 0.0}, "binding_energy_eV": {"r²SCAN+rVV10": 4.68, "HSE06+rVV10": 4.64, "rev-vdW-DF2": 4.81, "RPBE": 3.19}, "deepest_minimum_over_the_solid_metal_eV": {"r²SCAN+rVV10": 2.91}, "deepest_minimum_over_an_adatom_on_the_perfect_sheet_eV": {"r²SCAN+rVV10": -3.49, "HSE06+rVV10": -3.47, "rev-vdW-DF2": -3.3, "RPBE": -2.54}}, "agreement": {"binding_energy": "The 4 functionals span 1.62 eV (35% of r²SCAN+rVV10's value), and agree on the sign."}, "landing_from_above": {"height_A": -0.02, "nearest_neighbours_A": {"N": [1.93, 1.93], "O": [1.97, 1.97]}, "guest_hirshfeld_moment_muB": 0.0, "guest_bader_charge_e": 0.77, "largest_move_of_a_sheet_atom_A": 0.12, "cell_moment_muB": {"r²SCAN+rVV10": 0.0, "HSE06+rVV10": 0.0, "rev-vdW-DF2": 0.0, "RPBE": 0.0}, "work_function_of_the_upper_face_eV": 3.75}, "structures": {"about": "Cartesian positions in Å, from r²SCAN+rVV10, of the guest and of 24 of the sheet's atoms about its way.", "cell": [[14.728, 0.0, 0.0], [-7.364, 12.755, 0.0], [0.0, 0.0, 14.0]], "empty": ["C -1.78 2.49 0.00", "O -0.57 1.84 0.00", "C -1.82 3.90 0.00", "C 1.82 -3.90 0.00", "O 0.57 -1.84 0.00", "C 1.78 -2.49 0.00", "N 1.84 0.41 0.00", "C 2.99 -0.27 0.00", "C 0.62 2.51 0.00", "C 1.84 1.75 0.00", "C 0.63 3.90 0.00", "C 2.97 -1.73 0.00", "C 4.28 0.38 0.00", "C 3.06 2.50 0.00", "C 4.29 1.79 0.00", "C -4.28 -0.38 0.00", "C -4.29 -1.79 0.00", "C -3.06 -2.50 0.00", "C -2.99 0.27 0.00", "N -1.84 -0.41 0.00", "C -2.97 1.73 0.00", "C -0.63 -3.90 0.00", "C -1.84 -1.75 0.00", "C -0.62 -2.51 0.00"], "landing_from_above": ["Ir 0.00 0.00 -0.04", "C -1.79 2.51 -0.03", "O -0.51 1.90 -0.04", "C -1.81 3.91 -0.02", "C 1.81 -3.91 -0.01", "O 0.51 -1.90 -0.03", "C 1.79 -2.51 -0.02", "N 1.87 0.49 -0.04", "C 3.01 -0.26 -0.03", "C 0.70 2.60 -0.02", "C 1.89 1.86 -0.02", "C 0.65 3.97 -0.01", "C 2.96 -1.71 -0.02", "C 4.28 0.39 -0.02", "C 3.11 2.54 0.00", "C 4.32 1.80 -0.01", "C -4.28 -0.39 0.00", "C -4.32 -1.80 0.01", "C -3.11 -2.54 0.01", "C -3.01 0.26 -0.02", "N -1.87 -0.49 -0.02", "C -2.96 1.71 -0.02", "C -0.65 -3.97 0.01", "C -1.89 -1.85 0.00", "C -0.70 -2.60 -0.01"]}, "run_times": ["relaxation with r²SCAN+rVV10 in our DFT code (2 atoms): 4 s on 8 vCPUs (AMD EPYC).", "starting structures, relaxed by the learned potential PET-MAD-S 1.6 (70 atoms): 54 s on 4 vCPUs (AMD EPYC).", "r²SCAN+rVV10 relaxations in our DFT code, with searches for lower electronic states, 8 runs (70 to 71 atoms): 152 to 513 s each on 16 vCPUs (AMD EPYC).", "a search for resting places and paths, by the learned potential PET-MAD-S 1.6 (71 atoms): 161 s on 8 vCPUs (AMD EPYC).", "single points in our DFT code, with searches for lower electronic states, by r²SCAN+rVV10, rev-vdW-DF2, RPBE, 3 runs (1 to 71 atoms): 139 to 567 s each on 16 vCPUs (AMD EPYC).", "HSE06+rVV10 single point in our DFT code, started from r²SCAN+rVV10's, with searches for lower electronic states, 3 runs (1 to 71 atoms): 32 to 42 s each on one H200.", "r²SCAN+rVV10 relaxation of the solid metal in our DFT code (1 atoms): 9 s on 8 vCPUs (AMD EPYC)."]}